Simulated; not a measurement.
{"material": "amorphous Al₀.₅La₀.₅O₁.₂₉N₀.₁₄ on 4H-SiC", "family": "amorphous insulators on GaN and silicon carbide", "design": {"channel": "4H-SiC", "host": "Al", "guest": "La", "share": 0.5, "nitrogen": 0.1}, "what": "one periodic stack of amorphous Al₀.₅La₀.₅O₁.₂₉N₀.₁₄ and 4H-SiC(0001), with two interfaces", "formula": "Al20La20C120H24N6O63Si120", "method": "Quenched from the melt with the learned potential PET-MAD, and partly relaxed in r²SCAN with the channel's inner planes held. The barriers use this stack's line-up, HSE06 edges for the channel, and dielectric-dependent PBE0 edges for the vibrating glass. The channel is two mirrored halves, whose backs are capped with hydrogen and face each other across a gap.", "check_against_measurements": {"summary": "Barriers for holes were compared with 18 photoemission values from three groups, mostly of simple oxides on GaN. A change of insulator within one group's values was 0.63 eV off, against 1.03 eV for predicting no change, but among the metal oxides alone it was hardly better than predicting no change. Barriers for electrons failed the same check (1.6 eV off, no better than no change), and oxynitrides, the interface's own dipole and the other properties are unchecked.", "properties": {"barrier for holes": {"bar": "missed, with an error in a change of 0.63 eV, where 0.5 was allowed and predicting no change gives 1.03", "least_change_taken_as_resolved": "0.65 eV"}}, "failed": {"barrier for electrons": "an error in a change of 1.63 eV, against a bar of 0.50 and 1.60 for predicting no change"}}, "known_limit": "Against 12 measured cases on GaN and SiC, ten of this method's conduction edges were within about 0.8 eV, as often high as low. MgO's was about 3 eV too low, and that of an oxide of Al and Ti 1.5 eV too high. So a change in the barrier for electrons between insulators was no better than predicting none.", "caveats": ["By our own rule, a cell is partly crystallised if its cations' strongest Bragg peak is over half a perfect crystal's. Glassy ones have 0.15 to 0.4 of it, and some lie between.", "The hybrid's gaps of these glasses can miss those of real films by about 2 eV either way. Silica's is 9.9 eV against a measured 8.9 (Afanas'ev and Stesmans, 2000), and MgO's barriers on GaN are 2.3 eV for holes and 0.1 for electrons, against a measured 1.2 and 2.8 (Supardan and colleagues, 2019)."], "against_photoemission": "This very pair wasn't compared. In the check's Al₂O₃ on 4H-SiC, the insulator's conduction edge over the channel's valence edge is 0.82 eV below one group's measured value, and the barrier for holes is 0.71 eV above one group's measured value. In the check's Al₂Hf₂O₇ on 4H-SiC, the insulator's conduction edge over the channel's valence edge is 0.24 eV below one group's measured value, and the barrier for holes is 1.01 eV above one group's measured value. Nitrogen moves the valence edge, and this design may miss by another amount.", "quench_ps": 13.8, "partly_crystallised": false, "strongest_bragg_peak_of_the_cations": 0.248, "barriers_ev": {"electrons": 0.377, "holes": 1.643}, "r2scan_gap_at_one_k_point_ev": 2.767, "largest_force_left_ev_angstrom": 0.074, "structure_from_learned_potential": {"lattice_angstrom": [[9.228, 5.328, 0.0], [-9.228, 5.328, 0.0], [0.0, 0.0, 45.912]], "sites_fractional": [["Si", 0.0033, 0.506, 0.5967], ["Si", 0.1668, 0.8366, 0.5955], ["Si", 0.0, 0.0043, 0.5975], ["Si", 0.1696, 0.3394, 0.5976], ["Si", 0.3328, 0.6743, 0.5953], ["Si", 0.3369, 0.1681, 0.598], ["Si", 0.5001, 0.5055, 0.598], ["Si", 0.6677, 0.8381, 0.5978], ["Si", 0.4982, 0.0001, 0.5955], ["Si", 0.6692, 0.3362, 0.5972], ["Si", 0.8344, 0.6704, 0.5986], ["Si", 0.8349, 0.1714, 0.5952], ["C", 0.1668, 0.6712, 0.5821], ["C", 0.333, 0.0029, 0.5824], ["C", 0.1699, 0.1711, 0.5849], ["C", 0.3343, 0.5048, 0.5833], ["C", 0.5021, 0.8363, 0.5828], ["C", 0.5013, 0.3377, 0.5845], ["C", 0.6676, 0.6698, 0.5847], ["C", 0.8341, 0.0031, 0.5828], ["C", 0.6667, 0.1693, 0.5828], ["C", 0.8341, 0.5038, 0.5841], ["C", 0.999, 0.8365, 0.5833], ["C", 0.0033, 0.338, 0.5832], ["Si", 0.1665, 0.6673, 0.5415], ["Si", 0.333, 0.0007, 0.5417], ["Si", 0.1673, 0.1674, 0.5427], ["Si", 0.3334, 0.5005, 0.5421], ["Si", 0.5007, 0.8339, 0.5418], ["Si", 0.5001, 0.3342, 0.5426], ["Si", 0.6669, 0.6671, 0.5427], ["Si", 0.8333, 0.0001, 0.542], ["Si", 0.6666, 0.1671, 0.5418], ["Si", 0.8332, 0.5008, 0.5424], ["Si", 0.9993, 0.8336, 0.5422], ["Si", 0.0009, 0.3342, 0.542], ["C", 0.1667, 0.5, 0.5285], ["C", 0.3333, 0.8333, 0.5285], ["C", 0.1667, 1.0, 0.5285], ["C", 0.3333, 0.3333, 0.5285], ["C", 0.5, 0.6667, 0.5285], ["C", 0.5, 0.1667, 0.5285], ["C", 0.6667, 0.5, 0.5285], ["C", 0.8333, 0.8333, 0.5285], ["C", 0.6667, 1.0, 0.5285], ["C", 0.8333, 0.3333, 0.5285], ["C", 0.0, 0.6667, 0.5285], ["C", 0.0, 0.1667, 0.5285], ["Si", 0.1667, 0.5, 0.4872], ["Si", 0.3333, 0.8333, 0.4872], ["Si", 0.1667, 1.0, 0.4872], ["Si", 0.3333, 0.3333, 0.4872], ["Si", 0.5, 0.6667, 0.4872], ["Si", 0.5, 0.1667, 0.4872], ["Si", 0.6667, 0.5, 0.4872], ["Si", 0.8333, 0.8333, 0.4872], ["Si", 0.6667, 1.0, 0.4872], ["Si", 0.8333, 0.3333, 0.4872], ["Si", 0.0, 0.6667, 0.4872], ["Si", 0.0, 0.1667, 0.4872], ["C", 0.1667, 0.6667, 0.4735], ["C", 0.3333, 0.0, 0.4735], ["C", 0.1667, 0.1667, 0.4735], ["C", 0.3333, 0.5, 0.4735], ["C", 0.5, 0.8333, 0.4735], ["C", 0.5, 0.3333, 0.4735], ["C", 0.6667, 0.6667, 0.4735], ["C", 0.8333, 0.0, 0.4735], ["C", 0.6667, 0.1667, 0.4735], ["C", 0.8333, 0.5, 0.4735], ["C", 0.0, 0.8333, 0.4735], ["C", 0.0, 0.3333, 0.4735], ["Si", 0.1667, 0.6667, 0.4324], ["Si", 0.3333, 0.0, 0.4324], ["Si", 0.1667, 0.1667, 0.4324], ["Si", 0.3333, 0.5, 0.4324], ["Si", 0.5, 0.8333, 0.4324], ["Si", 0.5, 0.3333, 0.4324], ["Si", 0.6667, 0.6667, 0.4324], ["Si", 0.8333, 0.0, 0.4324], ["Si", 0.6667, 0.1667, 0.4324], ["Si", 0.8333, 0.5, 0.4324], ["Si", 0.0, 0.8333, 0.4324], ["Si", 0.0, 0.3333, 0.4324], ["C", 1.0, 0.5, 0.4188], ["C", 0.1667, 0.8333, 0.4188], ["C", 0.0, 0.0, 0.4188], ["C", 0.1667, 0.3333, 0.4188], ["C", 0.3333, 0.6667, 0.4188], ["C", 0.3333, 0.1667, 0.4188], ["C", 0.5, 0.5, 0.4188], ["C", 0.6667, 0.8333, 0.4188], ["C", 0.5, 1.0, 0.4188], ["C", 0.6667, 0.3333, 0.4188], ["C", 0.8333, 0.6667, 0.4188], ["C", 0.8333, 0.1667, 0.4188], ["Si", 1.0, 0.5, 0.3775], ["Si", 0.1667, 0.8333, 0.3775], ["Si", 0.0, 0.0, 0.3775], ["Si", 0.1667, 0.3333, 0.3775], ["Si", 0.3333, 0.6667, 0.3775], ["Si", 0.3333, 0.1667, 0.3775], ["Si", 0.5, 0.5, 0.3775], ["Si", 0.6667, 0.8333, 0.3775], ["Si", 0.5, 1.0, 0.3775], ["Si", 0.6667, 0.3333, 0.3775], ["Si", 0.8333, 0.6667, 0.3775], ["Si", 0.8333, 0.1667, 0.3775], ["C", 0.1667, 0.6667, 0.3638], ["C", 0.3333, 0.0, 0.3638], ["C", 0.1667, 0.1667, 0.3638], ["C", 0.3333, 0.5, 0.3638], ["C", 0.5, 0.8333, 0.3638], ["C", 0.5, 0.3333, 0.3638], ["C", 0.6667, 0.6667, 0.3638], ["C", 0.8333, 0.0, 0.3638], ["C", 0.6667, 0.1667, 0.3638], ["C", 0.8333, 0.5, 0.3638], ["C", 0.0, 0.8333, 0.3638], ["C", 0.0, 0.3333, 0.3638], ["H", 0.1667, 0.6667, 0.3405], ["H", 0.3333, 0.0, 0.3405], ["H", 0.1667, 0.1667, 0.3405], ["H", 0.3333, 0.5, 0.3405], ["H", 0.5, 0.8333, 0.3405], ["H", 0.5, 0.3333, 0.3405], ["H", 0.6667, 0.6667, 0.3405], ["H", 0.8333, 0.0, 0.3405], ["H", 0.6667, 0.1667, 0.3405], ["H", 0.8333, 0.5, 0.3405], ["H", 0.0, 0.8333, 0.3405], ["H", 0.0, 0.3333, 0.3405], ["Si", 0.9982, 0.5, 0.9991], ["Si", 0.1663, 0.8337, 0.9992], ["Si", 0.9992, 0.002, 0.9987], ["Si", 0.1662, 0.3335, 0.0008], ["Si", 0.3314, 0.6635, 0.0001], ["Si", 0.3338, 0.1721, 0.9995], ["Si", 0.5059, 0.5035, 0.9999], ["Si", 0.6655, 0.8358, 0.0], ["Si", 0.4989, 0.0019, 0.0013], ["Si", 0.6677, 0.3331, 0.9994], ["Si", 0.8345, 0.6664, 0.0018], ["Si", 0.833, 0.1673, 0.0008], ["C", 0.166, 0.6663, 0.0129], ["C", 0.3325, 0.0027, 0.0132], ["C", 0.1652, 0.1665, 0.0136], ["C", 0.3347, 0.4992, 0.0133], ["C", 0.4981, 0.8332, 0.0138], ["C", 0.5021, 0.3351, 0.0133], ["C", 0.6689, 0.6711, 0.0138], ["C", 0.8328, 0.0, 0.0135], ["C", 0.6664, 0.167, 0.0136], ["C", 0.8326, 0.4989, 0.0144], ["C", 0.0009, 0.8362, 0.013], ["C", 1.0, 0.3347, 0.0137], ["Si", 0.1664, 0.6665, 0.0545], ["Si", 0.333, 0.0005, 0.0547], ["Si", 0.1662, 0.1663, 0.0548], ["Si", 0.3335, 0.4997, 0.0548], ["Si", 0.4996, 0.8332, 0.055], ["Si", 0.5005, 0.3336, 0.0546], ["Si", 0.6669, 0.6675, 0.055], ["Si", 0.8334, 0.9998, 0.0548], ["Si", 0.6667, 0.167, 0.055], ["Si", 0.8331, 0.4995, 0.0551], ["Si", 0.0005, 0.8344, 0.0546], ["Si", 0.0, 0.3338, 0.0549], ["C", 0.1667, 0.5, 0.0684], ["C", 0.3333, 0.8333, 0.0684], ["C", 0.1667, 1.0, 0.0684], ["C", 0.3333, 0.3333, 0.0684], ["C", 0.5, 0.6667, 0.0684], ["C", 0.5, 0.1667, 0.0684], ["C", 0.6667, 0.5, 0.0684], ["C", 0.8333, 0.8333, 0.0684], ["C", 0.6667, 1.0, 0.0684], ["C", 0.8333, 0.3333, 0.0684], ["C", 0.0, 0.6667, 0.0684], ["C", 0.0, 0.1667, 0.0684], ["Si", 0.1667, 0.5, 0.1097], ["Si", 0.3333, 0.8333, 0.1097], ["Si", 0.1667, 1.0, 0.1097], ["Si", 0.3333, 0.3333, 0.1097], ["Si", 0.5, 0.6667, 0.1097], ["Si", 0.5, 0.1667, 0.1097], ["Si", 0.6667, 0.5, 0.1097], ["Si", 0.8333, 0.8333, 0.1097], ["Si", 0.6667, 1.0, 0.1097], ["Si", 0.8333, 0.3333, 0.1097], ["Si", 0.0, 0.6667, 0.1097], ["Si", 0.0, 0.1667, 0.1097], ["C", 0.1667, 0.6667, 0.1234], ["C", 0.3333, 0.0, 0.1234], ["C", 0.1667, 0.1667, 0.1234], ["C", 0.3333, 0.5, 0.1234], ["C", 0.5, 0.8333, 0.1234], ["C", 0.5, 0.3333, 0.1234], ["C", 0.6667, 0.6667, 0.1234], ["C", 0.8333, 0.0, 0.1234], ["C", 0.6667, 0.1667, 0.1234], ["C", 0.8333, 0.5, 0.1234], ["C", 0.0, 0.8333, 0.1234], ["C", 0.0, 0.3333, 0.1234], ["Si", 0.1667, 0.6667, 0.1645], ["Si", 0.3333, 0.0, 0.1645], ["Si", 0.1667, 0.1667, 0.1645], ["Si", 0.3333, 0.5, 0.1645], ["Si", 0.5, 0.8333, 0.1645], ["Si", 0.5, 0.3333, 0.1645], ["Si", 0.6667, 0.6667, 0.1645], ["Si", 0.8333, 0.0, 0.1645], ["Si", 0.6667, 0.1667, 0.1645], ["Si", 0.8333, 0.5, 0.1645], ["Si", 0.0, 0.8333, 0.1645], ["Si", 0.0, 0.3333, 0.1645], ["C", 1.0, 0.5, 0.1781], ["C", 0.1667, 0.8333, 0.1781], ["C", 0.0, 0.0, 0.1781], ["C", 0.1667, 0.3333, 0.1781], ["C", 0.3333, 0.6667, 0.1781], ["C", 0.3333, 0.1667, 0.1781], ["C", 0.5, 0.5, 0.1781], ["C", 0.6667, 0.8333, 0.1781], ["C", 0.5, 1.0, 0.1781], ["C", 0.6667, 0.3333, 0.1781], ["C", 0.8333, 0.6667, 0.1781], ["C", 0.8333, 0.1667, 0.1781], ["Si", 1.0, 0.5, 0.2194], ["Si", 0.1667, 0.8333, 0.2194], ["Si", 0.0, 0.0, 0.2194], ["Si", 0.1667, 0.3333, 0.2194], ["Si", 0.3333, 0.6667, 0.2194], ["Si", 0.3333, 0.1667, 0.2194], ["Si", 0.5, 0.5, 0.2194], ["Si", 0.6667, 0.8333, 0.2194], ["Si", 0.5, 1.0, 0.2194], ["Si", 0.6667, 0.3333, 0.2194], ["Si", 0.8333, 0.6667, 0.2194], ["Si", 0.8333, 0.1667, 0.2194], ["C", 0.1667, 0.6667, 0.2331], ["C", 0.3333, 0.0, 0.2331], ["C", 0.1667, 0.1667, 0.2331], ["C", 0.3333, 0.5, 0.2331], ["C", 0.5, 0.8333, 0.2331], ["C", 0.5, 0.3333, 0.2331], ["C", 0.6667, 0.6667, 0.2331], ["C", 0.8333, 0.0, 0.2331], ["C", 0.6667, 0.1667, 0.2331], ["C", 0.8333, 0.5, 0.2331], ["C", 0.0, 0.8333, 0.2331], ["C", 0.0, 0.3333, 0.2331], ["H", 0.1667, 0.6667, 0.2564], ["H", 0.3333, 0.0, 0.2564], ["H", 0.1667, 0.1667, 0.2564], ["H", 0.3333, 0.5, 0.2564], ["H", 0.5, 0.8333, 0.2564], ["H", 0.5, 0.3333, 0.2564], ["H", 0.6667, 0.6667, 0.2564], ["H", 0.8333, 0.0, 0.2564], ["H", 0.6667, 0.1667, 0.2564], ["H", 0.8333, 0.5, 0.2564], ["H", 0.0, 0.8333, 0.2564], ["H", 0.0, 0.3333, 0.2564], ["O", 0.3281, 0.6768, 0.631], ["La", 0.2163, 0.3348, 0.8217], ["O", 0.8405, 0.1692, 0.631], ["La", 0.1823, 0.1744, 0.6724], ["O", 0.5515, 0.7366, 0.7649], ["Al", 0.3347, 0.5318, 0.6464], ["O", 0.3448, 0.6663, 0.9641], ["O", 0.3653, 0.5854, 0.6832], ["O", 0.9732, 0.2583, 0.8484], ["O", 0.7165, 0.9252, 0.8944], ["O", 0.4403, 0.2939, 0.6898], ["O", 0.9848, 0.3938, 0.7742], ["La", 0.5806, 0.7208, 0.8181], ["O", 0.2519, 0.5428, 0.7479], ["O", 0.3553, 0.1645, 0.6342], ["O", 0.417, 0.2612, 0.8394], ["La", 0.8231, 0.2324, 0.8114], ["La", 0.2932, 0.8327, 0.6753], ["O", 0.1773, 0.2288, 0.8705], ["O", 0.8398, 0.0695, 0.6829], ["O", 0.2776, 0.018, 0.8783], ["La", 0.8814, 0.4949, 0.7388], ["N", 0.5626, 0.1156, 0.6833], ["O", 0.4364, 0.2983, 0.9014], ["O", 0.754, 0.7512, 0.7172], ["La", 0.9185, 0.0088, 0.8653], ["O", 0.0313, 0.9053, 0.8392], ["O", 0.2057, 0.4996, 0.8741], ["Al", 0.0754, 0.3212, 0.8811], ["O", 0.6339, 0.1778, 0.8752], ["O", 0.2223, 0.574, 0.8132], ["N", 0.512, 0.2342, 0.7439], ["O", 0.6643, 0.3203, 0.6331], ["La", 0.0067, 0.2181, 0.7402], ["Al", 0.586, 0.2666, 0.7058], ["La", 0.9035, 0.3654, 0.6681], ["O", 0.3337, 0.1829, 0.9639], ["O", 0.1569, 0.3239, 0.9647], ["La", 0.9329, 0.6807, 0.8113], ["O", 0.7728, 0.4046, 0.8269], ["Al", 0.8299, 0.0107, 0.6471], ["La", 0.7828, 0.7587, 0.927], ["O", 0.8462, 0.6838, 0.6348], ["O", 0.6511, 0.8403, 0.9634], ["N", 0.9692, 0.2098, 0.9109], ["O", 0.0084, 0.5089, 0.6317], ["La", 0.4791, 0.9991, 0.7522], ["O", 0.7008, 0.6231, 0.8386], ["Al", 0.83, 0.4982, 0.9493], ["La", 0.3634, 0.4351, 0.9298], ["La", 0.7172, 0.1351, 0.9185], ["O", 0.0847, 0.89, 0.6817], ["O", 0.6831, 0.3358, 0.9636], ["La", 0.0712, 0.8889, 0.7333], ["O", 0.7884, 0.2333, 0.7228], ["O", 0.4865, 0.5166, 0.6342], ["N", 0.4483, 0.7783, 0.8538], ["Al", 0.6941, 0.0742, 0.6996], ["O", 0.8165, 0.9953, 0.7582], ["O", 0.7954, 0.5266, 0.9135], ["O", 0.9927, 0.0158, 0.9624], ["O", 0.8352, 0.6537, 0.9661], ["Al", 0.3245, 0.2021, 0.8728], ["O", 0.9816, 0.4971, 0.9637], ["O", 0.4988, 0.9938, 0.9648], ["O", 0.7368, 0.4418, 0.6963], ["O", 0.6784, 0.8543, 0.6334], ["Al", 0.3729, 0.2719, 0.7277], ["O", 0.5363, 0.6466, 0.9066], ["Al", 0.9077, 0.9854, 0.7903], ["O", 0.4197, 0.4736, 0.792], ["O", 0.7862, 0.9604, 0.8192], ["Al", 0.1476, 0.5638, 0.7781], ["Al", 0.5287, 0.7915, 0.8899], ["O", 0.9512, 0.8574, 0.7799], ["La", 0.4592, 0.0125, 0.8465], ["N", 0.9921, 0.0002, 0.6354], ["Al", 0.0005, 0.1792, 0.9483], ["Al", 0.485, 0.8287, 0.9512], ["La", 0.3042, 0.0083, 0.9333], ["Al", 0.2165, 0.524, 0.7074], ["O", 0.1018, 0.3444, 0.6962], ["O", 0.4648, 0.8756, 0.9153], ["O", 0.5226, 0.5152, 0.9647], ["La", 0.6658, 0.4274, 0.871], ["O", 0.7668, 0.5355, 0.7735], ["O", 0.8421, 0.1653, 0.9651], ["O", 0.1886, 0.3597, 0.634], ["O", 0.1058, 0.599, 0.6995], ["La", 0.6141, 0.5719, 0.6851], ["Al", 0.2498, 0.6472, 0.8508], ["Al", 0.4224, 0.5552, 0.7583], ["O", 0.2898, 0.9006, 0.7232], ["O", 0.4841, 0.999, 0.6308], ["Al", 0.0058, 0.8405, 0.6473], ["O", 0.0445, 0.1692, 0.7927], ["N", 0.1781, 0.144, 0.726], ["La", 0.5677, 0.3505, 0.7931], ["O", 0.9943, 0.8632, 0.8976], ["O", 0.5618, 0.1038, 0.8014], ["O", 0.1683, 0.8393, 0.9638], ["O", 0.1567, 0.8349, 0.6313], ["Al", 0.1048, 0.8633, 0.8691], ["O", 0.09, 0.6854, 0.7698], ["Al", 0.6882, 0.841, 0.7384], ["O", 0.1492, 0.7371, 0.8547], ["O", 0.5939, 0.9133, 0.7192], ["O", 0.4465, 0.4637, 0.7305], ["Al", 0.5166, 0.1613, 0.6482]]}, "structure_after_r2scan": {"lattice_angstrom": [[9.228, 5.328, 0.0], [-9.228, 5.328, 0.0], [0.0, 0.0, 45.912]], "sites_fractional": [["Si", 0.0016, 0.5027, 0.5968], ["Si", 0.1672, 0.8332, 0.595], ["Si", 0.0, 0.0002, 0.597], ["Si", 0.1682, 0.3368, 0.5974], ["Si", 0.3325, 0.6717, 0.5949], ["Si", 0.3348, 0.1655, 0.5976], ["Si", 0.499, 0.502, 0.5976], ["Si", 0.6657, 0.8355, 0.5975], ["Si", 0.496, 0.0002, 0.5964], ["Si", 0.6662, 0.3325, 0.5983], ["Si", 0.8329, 0.6666, 0.5984], ["Si", 0.834, 0.1676, 0.5954], ["C", 0.166, 0.6675, 0.582], ["C", 0.3317, 0.0008, 0.5821], ["C", 0.1683, 0.1689, 0.5846], ["C", 0.3338, 0.5024, 0.5831], ["C", 0.5008, 0.836, 0.583], ["C", 0.5004, 0.3352, 0.5844], ["C", 0.6665, 0.6675, 0.5846], ["C", 0.8334, 0.0002, 0.5827], ["C", 0.666, 0.1673, 0.5834], ["C", 0.8318, 0.5001, 0.5844], ["C", 0.9985, 0.8327, 0.5831], ["C", 0.0015, 0.3351, 0.5832], ["Si", 0.1663, 0.6666, 0.5415], ["Si", 0.3329, 0.0003, 0.5417], ["Si", 0.167, 0.167, 0.5426], ["Si", 0.3333, 0.5001, 0.542], ["Si", 0.5005, 0.8342, 0.542], ["Si", 0.5002, 0.3338, 0.5427], ["Si", 0.6668, 0.6667, 0.5427], ["Si", 0.8332, 0.9996, 0.5419], ["Si", 0.6664, 0.1668, 0.5422], ["Si", 0.8326, 0.4999, 0.5427], ["Si", 0.9992, 0.8329, 0.5421], ["Si", 0.0006, 0.3337, 0.5421], ["C", 0.1667, 0.5, 0.5285], ["C", 0.3333, 0.8333, 0.5285], ["C", 0.1667, 1.0, 0.5285], ["C", 0.3333, 0.3333, 0.5285], ["C", 0.5, 0.6667, 0.5285], ["C", 0.5, 0.1667, 0.5285], ["C", 0.6667, 0.5, 0.5285], ["C", 0.8333, 0.8333, 0.5285], ["C", 0.6667, 1.0, 0.5285], ["C", 0.8333, 0.3333, 0.5285], ["C", 0.0, 0.6667, 0.5285], ["C", 0.0, 0.1667, 0.5285], ["Si", 0.1667, 0.5, 0.4872], ["Si", 0.3333, 0.8333, 0.4872], ["Si", 0.1667, 1.0, 0.4872], ["Si", 0.3333, 0.3333, 0.4872], ["Si", 0.5, 0.6667, 0.4872], ["Si", 0.5, 0.1667, 0.4872], ["Si", 0.6667, 0.5, 0.4872], ["Si", 0.8333, 0.8333, 0.4872], ["Si", 0.6667, 1.0, 0.4872], ["Si", 0.8333, 0.3333, 0.4872], ["Si", 0.0, 0.6667, 0.4872], ["Si", 0.0, 0.1667, 0.4872], ["C", 0.1667, 0.6667, 0.4735], ["C", 0.3333, 0.0, 0.4735], ["C", 0.1667, 0.1667, 0.4735], ["C", 0.3333, 0.5, 0.4735], ["C", 0.5, 0.8333, 0.4735], ["C", 0.5, 0.3333, 0.4735], ["C", 0.6667, 0.6667, 0.4735], ["C", 0.8333, 0.0, 0.4735], ["C", 0.6667, 0.1667, 0.4735], ["C", 0.8333, 0.5, 0.4735], ["C", 0.0, 0.8333, 0.4735], ["C", 0.0, 0.3333, 0.4735], ["Si", 0.1667, 0.6667, 0.4324], ["Si", 0.3333, 0.0, 0.4324], ["Si", 0.1667, 0.1667, 0.4324], ["Si", 0.3333, 0.5, 0.4324], ["Si", 0.5, 0.8333, 0.4324], ["Si", 0.5, 0.3333, 0.4324], ["Si", 0.6667, 0.6667, 0.4324], ["Si", 0.8333, 0.0, 0.4324], ["Si", 0.6667, 0.1667, 0.4324], ["Si", 0.8333, 0.5, 0.4324], ["Si", 0.0, 0.8333, 0.4324], ["Si", 0.0, 0.3333, 0.4324], ["C", 1.0, 0.5, 0.4188], ["C", 0.1667, 0.8333, 0.4188], ["C", 0.0, 0.0, 0.4188], ["C", 0.1667, 0.3333, 0.4188], ["C", 0.3333, 0.6667, 0.4188], ["C", 0.3333, 0.1667, 0.4188], ["C", 0.5, 0.5, 0.4188], ["C", 0.6667, 0.8333, 0.4188], ["C", 0.5, 1.0, 0.4188], ["C", 0.6667, 0.3333, 0.4188], ["C", 0.8333, 0.6667, 0.4188], ["C", 0.8333, 0.1667, 0.4188], ["Si", 1.0, 0.5, 0.3775], ["Si", 0.1667, 0.8333, 0.3775], ["Si", 0.0, 0.0, 0.3775], ["Si", 0.1667, 0.3333, 0.3775], ["Si", 0.3333, 0.6667, 0.3775], ["Si", 0.3333, 0.1667, 0.3775], ["Si", 0.5, 0.5, 0.3775], ["Si", 0.6667, 0.8333, 0.3775], ["Si", 0.5, 1.0, 0.3775], ["Si", 0.6667, 0.3333, 0.3775], ["Si", 0.8333, 0.6667, 0.3775], ["Si", 0.8333, 0.1667, 0.3775], ["C", 0.1667, 0.6667, 0.3638], ["C", 0.3333, 0.0, 0.3638], ["C", 0.1667, 0.1667, 0.3638], ["C", 0.3333, 0.5, 0.3638], ["C", 0.5, 0.8333, 0.3638], ["C", 0.5, 0.3333, 0.3638], ["C", 0.6667, 0.6667, 0.3638], ["C", 0.8333, 0.0, 0.3638], ["C", 0.6667, 0.1667, 0.3638], ["C", 0.8333, 0.5, 0.3638], ["C", 0.0, 0.8333, 0.3638], ["C", 0.0, 0.3333, 0.3638], ["H", 0.1667, 0.6667, 0.3405], ["H", 0.3333, 0.0, 0.3405], ["H", 0.1667, 0.1667, 0.3405], ["H", 0.3333, 0.5, 0.3405], ["H", 0.5, 0.8333, 0.3405], ["H", 0.5, 0.3333, 0.3405], ["H", 0.6667, 0.6667, 0.3405], ["H", 0.8333, 0.0, 0.3405], ["H", 0.6667, 0.1667, 0.3405], ["H", 0.8333, 0.5, 0.3405], ["H", 0.0, 0.8333, 0.3405], ["H", 0.0, 0.3333, 0.3405], ["Si", 0.9979, 0.4973, 0.9992], ["Si", 0.1657, 0.8311, 0.9991], ["Si", 0.9989, 0.9984, 0.9992], ["Si", 0.1661, 0.331, 0.0008], ["Si", 0.3299, 0.6603, 0.0002], ["Si", 0.3333, 0.1693, 0.9994], ["Si", 0.5048, 0.5008, 0.0001], ["Si", 0.6664, 0.833, 1.0], ["Si", 0.4991, 0.9984, 0.0008], ["Si", 0.6663, 0.3301, 0.9998], ["Si", 0.8341, 0.6626, 0.0017], ["Si", 0.8333, 0.1651, 0.0005], ["C", 0.1654, 0.6641, 0.013], ["C", 0.3331, 0.0005, 0.0129], ["C", 0.1654, 0.1642, 0.0137], ["C", 0.334, 0.4969, 0.0135], ["C", 0.4982, 0.8305, 0.0137], ["C", 0.5011, 0.3325, 0.0135], ["C", 0.669, 0.6684, 0.0137], ["C", 0.8326, 0.9979, 0.0136], ["C", 0.6661, 0.1639, 0.0134], ["C", 0.8323, 0.4962, 0.0146], ["C", 0.0001, 0.8328, 0.0131], ["C", 0.9999, 0.3325, 0.0137], ["Si", 0.1661, 0.666, 0.0544], ["Si", 0.3332, 0.0002, 0.0544], ["Si", 0.1663, 0.1659, 0.0547], ["Si", 0.3332, 0.4991, 0.0547], ["Si", 0.4996, 0.8328, 0.0548], ["Si", 0.5002, 0.3331, 0.0546], ["Si", 0.6671, 0.6672, 0.0549], ["Si", 0.8332, 0.9993, 0.0547], ["Si", 0.6665, 0.1663, 0.0548], ["Si", 0.8331, 0.499, 0.0551], ["Si", 0.0002, 0.8337, 0.0545], ["Si", 0.9999, 0.3334, 0.0547], ["C", 0.1667, 0.5, 0.0684], ["C", 0.3333, 0.8333, 0.0684], ["C", 0.1667, 1.0, 0.0684], ["C", 0.3333, 0.3333, 0.0684], ["C", 0.5, 0.6667, 0.0684], ["C", 0.5, 0.1667, 0.0684], ["C", 0.6667, 0.5, 0.0684], ["C", 0.8333, 0.8333, 0.0684], ["C", 0.6667, 1.0, 0.0684], ["C", 0.8333, 0.3333, 0.0684], ["C", 0.0, 0.6667, 0.0684], ["C", 0.0, 0.1667, 0.0684], ["Si", 0.1667, 0.5, 0.1097], ["Si", 0.3333, 0.8333, 0.1097], ["Si", 0.1667, 1.0, 0.1097], ["Si", 0.3333, 0.3333, 0.1097], ["Si", 0.5, 0.6667, 0.1097], ["Si", 0.5, 0.1667, 0.1097], ["Si", 0.6667, 0.5, 0.1097], ["Si", 0.8333, 0.8333, 0.1097], ["Si", 0.6667, 1.0, 0.1097], ["Si", 0.8333, 0.3333, 0.1097], ["Si", 0.0, 0.6667, 0.1097], ["Si", 0.0, 0.1667, 0.1097], ["C", 0.1667, 0.6667, 0.1234], ["C", 0.3333, 0.0, 0.1234], ["C", 0.1667, 0.1667, 0.1234], ["C", 0.3333, 0.5, 0.1234], ["C", 0.5, 0.8333, 0.1234], ["C", 0.5, 0.3333, 0.1234], ["C", 0.6667, 0.6667, 0.1234], ["C", 0.8333, 0.0, 0.1234], ["C", 0.6667, 0.1667, 0.1234], ["C", 0.8333, 0.5, 0.1234], ["C", 0.0, 0.8333, 0.1234], ["C", 0.0, 0.3333, 0.1234], ["Si", 0.1667, 0.6667, 0.1645], ["Si", 0.3333, 0.0, 0.1645], ["Si", 0.1667, 0.1667, 0.1645], ["Si", 0.3333, 0.5, 0.1645], ["Si", 0.5, 0.8333, 0.1645], ["Si", 0.5, 0.3333, 0.1645], ["Si", 0.6667, 0.6667, 0.1645], ["Si", 0.8333, 0.0, 0.1645], ["Si", 0.6667, 0.1667, 0.1645], ["Si", 0.8333, 0.5, 0.1645], ["Si", 0.0, 0.8333, 0.1645], ["Si", 0.0, 0.3333, 0.1645], ["C", 1.0, 0.5, 0.1781], ["C", 0.1667, 0.8333, 0.1781], ["C", 0.0, 0.0, 0.1781], ["C", 0.1667, 0.3333, 0.1781], ["C", 0.3333, 0.6667, 0.1781], ["C", 0.3333, 0.1667, 0.1781], ["C", 0.5, 0.5, 0.1781], ["C", 0.6667, 0.8333, 0.1781], ["C", 0.5, 1.0, 0.1781], ["C", 0.6667, 0.3333, 0.1781], ["C", 0.8333, 0.6667, 0.1781], ["C", 0.8333, 0.1667, 0.1781], ["Si", 1.0, 0.5, 0.2194], ["Si", 0.1667, 0.8333, 0.2194], ["Si", 0.0, 0.0, 0.2194], ["Si", 0.1667, 0.3333, 0.2194], ["Si", 0.3333, 0.6667, 0.2194], ["Si", 0.3333, 0.1667, 0.2194], ["Si", 0.5, 0.5, 0.2194], ["Si", 0.6667, 0.8333, 0.2194], ["Si", 0.5, 1.0, 0.2194], ["Si", 0.6667, 0.3333, 0.2194], ["Si", 0.8333, 0.6667, 0.2194], ["Si", 0.8333, 0.1667, 0.2194], ["C", 0.1667, 0.6667, 0.2331], ["C", 0.3333, 0.0, 0.2331], ["C", 0.1667, 0.1667, 0.2331], ["C", 0.3333, 0.5, 0.2331], ["C", 0.5, 0.8333, 0.2331], ["C", 0.5, 0.3333, 0.2331], ["C", 0.6667, 0.6667, 0.2331], ["C", 0.8333, 0.0, 0.2331], ["C", 0.6667, 0.1667, 0.2331], ["C", 0.8333, 0.5, 0.2331], ["C", 0.0, 0.8333, 0.2331], ["C", 0.0, 0.3333, 0.2331], ["H", 0.1667, 0.6667, 0.2564], ["H", 0.3333, 0.0, 0.2564], ["H", 0.1667, 0.1667, 0.2564], ["H", 0.3333, 0.5, 0.2564], ["H", 0.5, 0.8333, 0.2564], ["H", 0.5, 0.3333, 0.2564], ["H", 0.6667, 0.6667, 0.2564], ["H", 0.8333, 0.0, 0.2564], ["H", 0.6667, 0.1667, 0.2564], ["H", 0.8333, 0.5, 0.2564], ["H", 0.0, 0.8333, 0.2564], ["H", 0.0, 0.3333, 0.2564], ["O", 0.3306, 0.6723, 0.6307], ["La", 0.2176, 0.3029, 0.8204], ["O", 0.8424, 0.1609, 0.6311], ["La", 0.1771, 0.1591, 0.671], ["O", 0.5623, 0.6991, 0.762], ["Al", 0.3352, 0.5267, 0.6464], ["O", 0.3409, 0.6611, 0.9645], ["O", 0.3582, 0.5838, 0.6827], ["O", 0.9684, 0.2228, 0.8475], ["O", 0.7191, 0.8966, 0.8923], ["O", 0.4556, 0.2549, 0.6857], ["O", 0.9921, 0.3658, 0.7732], ["La", 0.5755, 0.6839, 0.816], ["O", 0.259, 0.5166, 0.7467], ["O", 0.3475, 0.1619, 0.6336], ["O", 0.4152, 0.2328, 0.8388], ["La", 0.8251, 0.2029, 0.8103], ["La", 0.317, 0.8282, 0.672], ["O", 0.1705, 0.1896, 0.8688], ["O", 0.8528, 0.0551, 0.6828], ["O", 0.2758, 0.9856, 0.878], ["La", 0.8912, 0.4789, 0.7391], ["N", 0.5652, 0.0837, 0.6827], ["O", 0.4273, 0.263, 0.9012], ["O", 0.7621, 0.7162, 0.7135], ["La", 0.918, 0.9732, 0.8619], ["O", 0.0364, 0.8718, 0.8382], ["O", 0.2096, 0.4624, 0.8711], ["Al", 0.0751, 0.2876, 0.8796], ["O", 0.6312, 0.1521, 0.8755], ["O", 0.2333, 0.5456, 0.8121], ["N", 0.5132, 0.2027, 0.7436], ["O", 0.6569, 0.3185, 0.6344], ["La", 0.0123, 0.193, 0.7388], ["Al", 0.6127, 0.2325, 0.7085], ["La", 0.9122, 0.3545, 0.6675], ["O", 0.3337, 0.1786, 0.9636], ["O", 0.1578, 0.3197, 0.9646], ["La", 0.9362, 0.6499, 0.8106], ["O", 0.7749, 0.3728, 0.8266], ["Al", 0.8323, 0.0012, 0.6463], ["La", 0.7808, 0.7409, 0.9262], ["O", 0.8446, 0.677, 0.6349], ["O", 0.6526, 0.8344, 0.9632], ["N", 0.9737, 0.1888, 0.9108], ["O", 0.0071, 0.505, 0.6319], ["La", 0.4847, 0.9659, 0.7509], ["O", 0.6953, 0.5883, 0.837], ["Al", 0.8276, 0.4875, 0.9494], ["La", 0.3649, 0.4095, 0.9301], ["La", 0.721, 0.1046, 0.9171], ["O", 0.0908, 0.8843, 0.6807], ["O", 0.6792, 0.3312, 0.9642], ["La", 0.0824, 0.8695, 0.7311], ["O", 0.7719, 0.1995, 0.7233], ["O", 0.4855, 0.5104, 0.6341], ["N", 0.4502, 0.7502, 0.8529], ["Al", 0.6969, 0.0426, 0.6983], ["O", 0.831, 0.9602, 0.7538], ["O", 0.7883, 0.5094, 0.9135], ["O", 0.993, 0.0095, 0.9631], ["O", 0.8346, 0.6454, 0.966], ["Al", 0.3205, 0.1684, 0.8717], ["O", 0.9813, 0.4922, 0.9639], ["O", 0.4978, 0.9846, 0.9641], ["O", 0.746, 0.4127, 0.6964], ["O", 0.6753, 0.8508, 0.6332], ["Al", 0.3848, 0.2426, 0.7239], ["O", 0.5368, 0.6172, 0.9052], ["Al", 0.9106, 0.9511, 0.7874], ["O", 0.4157, 0.4326, 0.7881], ["O", 0.7841, 0.9202, 0.8156], ["Al", 0.1562, 0.5347, 0.7773], ["Al", 0.5299, 0.7634, 0.8891], ["O", 0.9636, 0.8285, 0.7782], ["La", 0.4588, 0.9805, 0.8465], ["N", 0.9927, 0.9906, 0.6346], ["Al", 0.0026, 0.1711, 0.9488], ["Al", 0.4848, 0.8176, 0.9514], ["La", 0.3097, 0.0019, 0.9334], ["Al", 0.2127, 0.5093, 0.7073], ["O", 0.1048, 0.3281, 0.6958], ["O", 0.4735, 0.8546, 0.9146], ["O", 0.5198, 0.511, 0.9649], ["La", 0.6637, 0.4001, 0.8708], ["O", 0.7664, 0.5064, 0.7737], ["O", 0.8447, 0.1621, 0.9647], ["O", 0.1868, 0.3561, 0.6339], ["O", 0.0887, 0.5695, 0.7015], ["La", 0.6286, 0.539, 0.681], ["Al", 0.2529, 0.6159, 0.8497], ["Al", 0.4285, 0.5198, 0.7544], ["O", 0.2964, 0.8701, 0.7216], ["O", 0.4771, 0.0036, 0.6314], ["Al", 0.0089, 0.8318, 0.6467], ["O", 0.0427, 0.1361, 0.7917], ["N", 0.1873, 0.1252, 0.7241], ["La", 0.5667, 0.3166, 0.7925], ["O", 0.9884, 0.8325, 0.8958], ["O", 0.5606, 0.0686, 0.8007], ["O", 0.1684, 0.8369, 0.9638], ["O", 0.1588, 0.8276, 0.6307], ["Al", 0.1047, 0.8289, 0.8689], ["O", 0.0977, 0.6569, 0.7707], ["Al", 0.6957, 0.8049, 0.7353], ["O", 0.1479, 0.7012, 0.8545], ["O", 0.6015, 0.8803, 0.7174], ["O", 0.4546, 0.4345, 0.7251], ["Al", 0.5072, 0.1657, 0.6525]]}, "definitions": "The barrier for holes is the channel's valence edge less the insulator's, and that for electrons is the insulator's conduction edge less the channel's. By our own rule, the glass's valence edge passes over one filled level for every 20 anions, which in oxides usually puts it 0.2 to 0.7 eV under the highest, and with nitrogen can put it further. Its conduction edge passes over up to as many empty levels that are spread over fewer than ten atoms.", "run_times": ["r²SCAN and HSE06 on the channel's crystal (8 atoms): 8 s on 16 vCPUs (Intel Xeon).", "melt, quench and vibrations of the glass with PET-MAD, 6 runs (107 atoms): 2,384 to 3,358 s each on 4 vCPUs (AMD EPYC).", "r²SCAN relaxation of the glass in the DFT code, 6 runs (107 atoms): 308 to 1,019 s each on 16 vCPUs (AMD EPYC, Intel Xeon).", "levels of the glass in the DFT code, once with HSE06 and twice with dielectric-dependent PBE0, 6 runs (107 atoms): 234 to 487 s each on 16 vCPUs (AMD EPYC, Intel Xeon).", "melt and quench of the insulator on the channel with PET-MAD, 10 runs (277 atoms): 1,356 to 2,266 s each on 16 vCPUs (AMD EPYC).", "r²SCAN relaxation of the stack in the DFT code, 10 runs (373 atoms): 287 to 717 s each on 16 vCPUs (AMD EPYC, Intel Xeon)."]}